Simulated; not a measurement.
{"formula": "RbCrP2Se4S3", "space_group": "C2", "property": "band gap", "method": {"name": "HSE06, without phonons or spin–orbit coupling", "program": "dft", "known_error": "In our tests on 44 magnetic insulators of 3d metals, HSE06 missed the measured gap, mostly an edge of absorption, by 0.7 eV on average, and was usually too wide."}, "notes": ["Whether the gap is direct is judged in the zone of the magnetic cell, which is twice as large as the crystal's primitive cell and folds its bands.", "HSE06 can open a false gap in a magnetic chalcogenide, pnictide or intermetallic compound of V, Cr, Fe, Co or Ni that is really a metal, or make a real gap far too wide: in one of our tests three times the measured one.", "Excitations within a partly filled d shell can absorb light far below this gap.", "The remaining notes are on the crystal's structure and ground state.", "r²SCAN+rVV10 can choose the wrong magnetic order, or give one to a crystal that really has none."], "values": {"band_gap_eV": 2.6, "gap_type": "indirect", "least_direct_gap_eV": 2.64}, "structure": {"cell": {"a": 8.859, "b": 9.838, "c": 6.584, "beta": 99.54}, "sites": [["Rb", "2a", 0, 0, 0], ["Cr", "2b", 0, 0.5749, 0.5], ["P", "4c", 0.1978, 0.2365, 0.5765], ["Se", "4c", 0.1548, 0.6034, 0.2117], ["Se", "4c", 0.1852, 0.7508, 0.6896], ["S", "2b", 0, 0.1088, 0.5], ["S", "4c", 0.148, 0.4073, 0.7211]], "relaxed_in": "r²SCAN+rVV10", "starting_structure": "a calculated one from the Open Quantum Materials Database"}, "ground_state": {"method": "r²SCAN+rVV10", "program": "dft", "energy_above_hull_meV_per_atom": 3, "band_gap_eV": 1.84, "magnetic_order": "antiferromagnetic"}, "run_times": {"this_property": ["HSE06 single point with band energies (22 atoms, 16 k-points, bands at 5 k-points, spin-polarised): 1.9 min on 16 vCPUs (Intel Xeon)."]}}